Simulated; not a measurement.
{"formula": "LaSb", "space_group": "Fm-3m", "property": "relaxed structure and ground state", "method": {"name": "vdW-DF2", "program": "VASP 6.6.1", "in_general": "The crystal is relaxed with density functional theory in VASP, a plane-wave PAW code, using vdW-DF2, a nonlocal van der Waals functional, with spin. DFT starts from a learned potential's guess (PET-MAD or PET-OMat) where that lies near the starting structure, and from the starting structure too where the guess goes far. A few collinear magnetic orders are tried wherever a moment survives, and the relaxation keeps the starting symmetry unless such an order lowers it. All this is at 0 K, for perfectly ordered crystals, without zero-point energy, spin–orbit coupling or a Hubbard U. VASP gives the energies, forces and stresses, and our own optimiser moves the atoms and the cell, with the stress corrected for the finite cutoff."}, "values": {"volume_Å3_per_atom": 38.04, "density_g_per_cm3": 5.69, "formation_energy_eV_per_atom": -1.31, "band_gap_eV": 0.0, "magnetic_order": "none"}, "structure": {"cell": {"a": 6.726}, "sites": [["La", "4a", 0, 0, 0], ["Sb", "4b", 0.5, 0.5, 0.5]], "relaxed_in": "vdW-DF2", "starting_structure": "a measured one from the Crystallography Open Database", "before_relaxation": {"space_group": "Fm-3m", "cell": {"a": 6.49}, "sites": [["La", "4a", 0, 0, 0], ["Sb", "4b", 0.5, 0.5, 0.5]]}}, "measured": ["Measured at an unlisted temperature: a = 6.490 Å (Abdusalyamova et al., Journal of the Less-Common Metals 166, 221, 1990; COD 1537613). The relaxed volume is 11.3% larger."], "notes_on_the_results": {"notes": ["Relaxed LaSb: space group Fm-3m, 2 atoms in the primitive cell, 38.04 Å³ per atom, 5.69 g/cm³", "Neighbours: La has 6 Sb at 3.36 Å [octahedron]. Sb has 6 La at 3.36 Å [octahedron].", "Formation energy: −1.310 eV per atom, from double hcp La (space group P6_3/mmc) and rhombohedral Sb (space group R-3m).", "Magnetism: no moments. No lower state came from starting with parallel spins.", "Band gap (vdW-DF2): none, or under 0.05 eV, as the valence and conduction bands touch or nearly do. They are at most 0.01 eV apart, and the search goes no further. The density of states at the Fermi level, averaged over about 0.1 eV, is 0.04 per eV per atom."]}, "run_times": {"this_calculation": ["VASP, vdW-DF2 single point, 3 runs (2 atoms, light settings): from 18 s (8×8×8 k-mesh) to 57 s (4×4×4 k-mesh, spin-polarised) on 16 vCPUs, summing to 1.8 min.", "The learned potential PET-OMat, finite-difference Hessian to precondition DFT's relaxation, 2 runs (2 atoms): 9 s each on 4 vCPUs (Intel Xeon).", "VASP, vdW-DF2 relaxation, 2 runs (2 atoms, 3 steps): 79 s (9×9×9 k-mesh) and 5.0 min (11×11×11 k-mesh) on 16 vCPUs.", "VASP, vdW-DF2 single point with band energies (2 atoms, 8×8×8 k-mesh, bands at 254 k-points): 58 s on 16 vCPUs (AMD EPYC).", "Together these used 2.5 vCPU-hours."]}}